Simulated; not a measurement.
{"formula": "Tl2BiP2S7", "space_group": "C2/c", "property": "relaxed structure and ground state", "method": {"name": "rVV10", "program": "VASP 6.6.1", "in_general": "The crystal is relaxed with density functional theory in VASP, a plane-wave PAW code, using rVV10, a nonlocal van der Waals functional, with spin. DFT starts from a learned potential's guess (PET-MAD or PET-OMat) where that lies near the starting structure, and from the starting structure too where the guess goes far. A few collinear magnetic orders are tried wherever a moment survives, and the relaxation keeps the starting symmetry unless such an order lowers it. All this is at 0 K, for perfectly ordered crystals, without zero-point energy, spin–orbit coupling or a Hubbard U. VASP gives the energies, forces and stresses, and our own optimiser moves the atoms and the cell, with the stress corrected for the finite cutoff.", "caveats": ["Spin–orbit coupling, which is left out, may narrow this gap. In our tests on 266 insulators with bismuth, pooled over methods from PBE and r²SCAN to hybrids and G₀W₀, it took 0.45 eV off the gap in the median, and up to 1.7."]}, "values": {"volume_Å3_per_atom": 26.11, "density_g_per_cm3": 4.79, "formation_energy_eV_per_atom": -0.403, "band_gap_eV": 1.84, "least_direct_gap_eV": 1.93, "magnetic_order": "none"}, "structure": {"cell": {"a": 23.356, "b": 6.756, "c": 18.452, "beta": 120.59}, "sites": [["Tl", "8f", 0.009, 0.0296, 0.3825], ["Tl", "8f", 0.1821, 0.489, 0.5242], ["Bi", "8f", 0.162, 0.4507, 0.7451], ["P", "8f", 0.0486, 0.4745, 0.8118], ["P", "8f", 0.1628, 0.0118, 0.134], ["S", "8f", 0.0255, 0.4769, 0.9025], ["S", "8f", 0.0976, 0.2199, 0.8102], ["S", "8f", 0.0989, 0.2258, 0.583], ["S", "8f", 0.1015, 0.2822, 0.3097], ["S", "8f", 0.1051, 0.2623, 0.0996], ["S", "8f", 0.2174, 0.0257, 0.7651], ["S", "8f", 0.2285, 0.017, 0.0888]], "relaxed_in": "rVV10", "starting_structure": "a measured one from the Crystallography Open Database", "before_relaxation": {"space_group": "C2/c", "cell": {"a": 22.964, "b": 6.694, "c": 18.472, "beta": 121.2}, "sites": [["Tl", "8f", 0.011, 0.0234, 0.3864], ["Tl", "8f", 0.1819, 0.4988, 0.5269], ["Bi", "8f", 0.1605, 0.4558, 0.7454], ["P", "8f", 0.0488, 0.4824, 0.8112], ["P", "8f", 0.1624, 0.0021, 0.1348], ["S", "8f", 0.0242, 0.4837, 0.8996], ["S", "8f", 0.0985, 0.2295, 0.8104], ["S", "8f", 0.0986, 0.2356, 0.5827], ["S", "8f", 0.1015, 0.2754, 0.3088], ["S", "8f", 0.1048, 0.252, 0.0982], ["S", "8f", 0.2168, 0.0349, 0.7642], ["S", "8f", 0.2305, 0.0085, 0.0931]]}}, "measured": ["Measured at 175 K: a = 22.964 Å, b = 6.694 Å, c = 18.472 Å and β = 121.20° (McGuire et al., Chemistry of Materials, 2005; COD 4000519). The relaxed volume is 3.2% larger. In the measured cell, the relaxed fractional coordinates put every atom within 0.09 Å of its measured place."], "notes_on_the_results": {"notes": ["Relaxed Tl₂BiP₂S₇: space group C2/c, 48 atoms in the primitive cell, 26.11 Å³ per atom, 4.79 g/cm³", "Neighbours: Tl1 has 9 S at 3.25 to 3.58 Å [1 more S at 3.98 Å]. Tl2 has 8 S at 3.18 to 3.68 Å [1 more S at 3.93 Å]. Bi has 7 S at 2.82 to 3.09 Å. P1 has 3 S (1 at 2.01 and 2 at 2.07 Å) and 1 P at 2.26 Å. P2 has 4 S at 2.05 to 2.10 Å. S1 has 1 P at 2.01 Å and 3 Tl (1 at 3.18, 1 at 3.36 and 1 at 3.44 Å). S2 and S5 have 1 P at 2.05 to 2.07 Å, 1 Bi at 2.82 to 3.02 Å and 2 Tl at 3.25 to 3.56 Å. S3, S4 and S7 have 1 P at 2.06 to 2.09 Å, 1 Bi at 2.83 to 2.99 Å and 3 Tl at 3.20 to 3.68 Å. S6 has 1 P at 2.10 Å, 2 Bi at 2.96 and 3.09 Å and 1 Tl at 3.38 Å. The shortest Bi–P distance is 3.44 Å and Tl–P 3.56 Å.", "DFT ends in this structure both from the starting structure and from a learned potential's guess.", "Formation energy: −0.403 eV per atom, from hcp Tl (space group P6_3/mmc), rhombohedral Bi (space group R-3m), black P (space group Cmce; measured enthalpies usually start from red P or else from white P, which lies higher) and orthorhombic S₈ (space group Fddd).", "Magnetism: no moments survive from a start with parallel spins.", "Band gap (rVV10): 1.84 eV, indirect, from the zone-boundary point k = (0.5, 0.5, 0) to a point near k = (0.33, 0, −0.5). The least direct gap is 1.93 eV, at the zone-boundary point k = (1, 0, 0). Spin–orbit coupling, which is left out, may narrow this gap. In our tests on 266 insulators with bismuth, pooled over methods from PBE and r²SCAN to hybrids and G₀W₀, it took 0.45 eV off the gap in the median, and up to 1.7. Here k is in the reciprocal axes of the conventional cell."]}, "run_times": {"this_calculation": ["The learned potential PET-MAD, first guess at the structure, which DFT may not use (48 atoms): 35 s on 4 vCPUs (AMD EPYC).", "VASP, rVV10 single point, 2 runs (48 atoms, 5 k-points, spin-polarised, light settings): 4.9 to 5.8 min each on 32 vCPUs (Intel Xeon).", "The learned potential PET-OMat, finite-difference Hessian to precondition DFT's relaxation, 3 runs (48 atoms): 14 to 21 s each on 4 vCPUs (Intel Xeon), summing to 52 s.", "VASP, rVV10 relaxation, 3 runs (48 atoms): from 10 min (3 k-points, 5 steps) to 33 min (5 k-points, 8 steps) on 32 vCPUs (Intel Xeon), summing to 72 min.", "VASP, rVV10 single point with band energies (48 atoms, 10 k-points, bands at 74 k-points): 30 min on 32 vCPUs (AMD EPYC).", "Together these used 61 vCPU-hours."]}}